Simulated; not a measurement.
{"formula": "Bi3SBr7", "space_group": "P3m1", "property": "relaxed structure and formation energy", "method": {"name": "r²SCAN+rVV10", "program": "dft", "known_error": "On layered crystals in our tests, it missed measured formation enthalpies by 0.08 eV per atom and volumes by 1.9% on average. Its competing phases and elements may have used any of our builds. Put on one zero, their energies agreed within 0.13 meV per atom in nine of ten, but about one magnetic run in fifty ended in another state."}, "notes": ["The values with spin–orbit coupling rest on a further run, with no atom moved. All the others leave it out. In our tests on four compounds of Pb, formation energies lay 0.12 eV per atom below measured enthalpies on average without the coupling, and 0.03 below with it.", "The hull is built from a list of measured and predicted phases of these elements, in the same method. Most of those were relaxed by a learned potential and then loosely by DFT, which in a few left the potential's cell as it was.", "Without spin–orbit coupling, which lowers free atoms of Tl, Pb, Bi and Po, the cohesive energy is too high.", "A label such as Br1 counts that element's sites, in the structure's order.", "Our list of phases has no other structure of this formula, so none was compared.", "Without spin–orbit coupling, the gap in r²SCAN+rVV10 of a compound of Pb, Bi or Po can be far wider than the real one, as it is in PbTe and Bi₂Te₃.", "With spin–orbit coupling a gap in r²SCAN+rVV10 is usually too narrow, so it needn't be nearer the real one than the gap without."], "structure": {"cell": {"a": 8.17, "c": 6.344}, "sites": [["Bi", "3d", 0.1607, 0.8393, 0], ["S", "1a", 0, 0, 0.2295], ["Br", "1b", "1/3", "2/3", 0.7147], ["Br", "3d", 0.5029, 0.4971, 0.2502], ["Br", "3d", 0.8343, 0.1657, 0.7298]], "relaxed_in": "r²SCAN+rVV10", "before_relaxation": {"source": "a calculated one, made by putting other elements into a structure from the Materials Project or the Crystallography Open Database and relaxing it with the learned potential PET-OMat", "space_group": "P3m1", "cell": {"a": 8.349, "c": 7.189}, "sites": [["Bi", "3d", 0.1602, 0.8398, 0], ["S", "1a", 0, 0, 0.2023], ["Br", "1b", "1/3", "2/3", 0.7492], ["Br", "3d", 0.4982, 0.5018, 0.2223], ["Br", "3d", 0.8368, 0.1632, 0.7621]]}}, "values": {"formation_energy_eV_per_atom": -0.756, "energy_above_hull_meV_per_atom": 15, "cohesive_energy_eV_per_atom": 2.67, "band_gap_eV": 2.56, "gap_is_direct": false, "least_direct_gap_eV": 2.71, "density_g_per_cm3": 5.52, "volume_Å3_per_atom": 33.34, "magnetic_order": "none", "formation_energy_with_spin_orbit_eV_per_atom": -0.657, "band_gap_with_spin_orbit_eV": 1.79, "least_direct_gap_with_spin_orbit_eV": 1.92, "dimensions_of_bonding": 2, "is_polar": true, "nearest_neighbours_Å": {"Bi–S": 2.7, "Bi–Br": 2.88}, "neighbours": {"Bi": "1 S at 2.70 Å and 5 Br (2 at 2.88, 2 at 2.90 and 1 at 3.04 Å) [BiSBr₅ octahedron, angles 87 to 94°]", "S": "3 Bi at 2.70 Å", "Br1": "3 Bi at 3.04 Å", "Br2": "2 Bi at 2.90 Å (94° apart)", "Br3": "2 Bi at 2.88 Å (86° apart)"}, "shortest_distances_of_other_pairs_Å": {"Bi–Bi": 3.94}, "lowest_mixture_of_other_formulas": [{"formula": "BiBr3", "space_group": "C2/m", "share_of_atoms": 0.727, "formation_energy_eV_per_atom": -0.814, "structure_is_from": "the Materials Project"}, {"formula": "BiSBr", "space_group": "Pnma", "share_of_atoms": 0.273, "formation_energy_eV_per_atom": -0.655, "structure_is_from": "the Materials Project"}], "energy_above_that_mixture_meV_per_atom": 15}, "notes_on_the_results": {"notes": ["DFT reaches this structure both by itself and after a learned potential has taken the relaxation's first steps. No distortion of lower symmetry was looked for, except any that an order of spins or orbitals brings, so the crystal may be unstable against one.", "Through its 1 S and 5 Br, Bi shares edges with 4 Bi.", "The strongest bonds, judged by their lengths, form layers, and the shortest contact between those is Br–Br at 3.80 Å.", "The formation energy is relative to rhombohedral Bi, orthorhombic S₈ and solid Br₂.", "No moments survive from a start with parallel spins.", "The band gap is indirect, from a point near k = (0, 0.4, 0.29) to A. The least direct gap lies at A. Here k is in the reciprocal axes of the conventional cell."]}, "run_times": {"relaxation_and_ground_state": ["r²SCAN+rVV10 single point, 3 runs (11 atoms): from 8 s (18 k-points) to 31 s (36 k-points, spin-polarised) on 4 vCPUs, summing to 57 s.", "r²SCAN+rVV10 relaxation, 3 runs (11 atoms): from 14 s (18 k-points, 2 steps) to 26 s (36 k-points, 7 steps) on 4 vCPUs, summing to 58 s.", "r²SCAN+rVV10 relaxation (11 atoms, 150 k-points, 2 steps): 8 s on 16 vCPUs (AMD EPYC).", "r²SCAN+rVV10 single point with band energies, 2 runs (11 atoms, 36 k-points): 7 s (bands at 58 k-points) and 8 s (bands at 41 k-points) on 16 vCPUs (AMD EPYC).", "r²SCAN+rVV10+SOC single point with band energies, 2 runs (11 atoms, 18 k-points): 7 s (bands at 9 k-points) and 9 s (with a search for the band edges over many further k-points) on 16 vCPUs (AMD EPYC).", "Together these used 18 vCPU-minutes."]}}